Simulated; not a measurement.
{"series": "CCCHCHCC* → CCCHCCC* + H*, on the clean faces of conductors", "what_changes": "the face", "about": "These values are gathered from the members' own records, and the series may have further members that aren't given here. A pair of members is compared in the methods that have both. The methods disagree on it if two put it in opposite orders, each by more than any stated margin, and it's otherwise too close to tell if one is within that margin. Signs are counted likewise. A percentage is null where the mean size is within the margin. Agreement between methods doesn't show that they're right.", "quantities": [{"quantity": "the reaction's energy, in eV", "methods_and_checks": ["Plane-wave PAW DFT. rev-vdW-DF2 made the structures and vibrations, from starts that learned potentials proposed, and r²SCAN+rVV10, optB88-vdW and RPBE are single points on those structures. optB88-vdW is close kin to rev-vdW-DF2, so their agreement shows little, and RPBE has no dispersion, so it binds large fragments too weakly. A star marks what is adsorbed. Each fragment is alone in its cell on a clean face, where a film that grows is crowded and rough. Energies are electronic, with no zero-point energy unless they say so. Against 9 binding energies of H, O and small molecules on Ru, Rh and Ir, derived from measurements, the mean absolute error was 0.33 eV (29% of the mean size) in rev-vdW-DF2, 0.49 (43%) in r²SCAN+rVV10, 0.33 (29%) in optB88-vdW and 0.29 (25%) in RPBE. In rev-vdW-DF2, all of them were too strong. RPBE's error is mostly that of NH₃ and two alkanes, which it binds too weakly or not at all. In rev-vdW-DF2, 7 differences between them of over 0.2 eV (0.61 on average) were 25% off, and 100% had the right sign. So rev-vdW-DF2 missed our pass mark (0.2 eV and 25%, with differences under 50% off and 85% right in sign). Trends between faces are barely tested. No measured case had a halogen, a precursor or a large ligand, or was on Mo or a compound."], "members": [{"member": "IrAl(110)", "rev-vdW-DF2": 0.93, "r²SCAN+rVV10": 1.01, "optB88-vdW": 0.92, "RPBE": 0.93}, {"member": "Mo(321)", "rev-vdW-DF2": 0.08, "r²SCAN+rVV10": 0.0, "optB88-vdW": 0.1, "RPBE": 0.23}], "agreement": {"margin": 0.05, "all methods but RPBE": {"on_each_member's_sign": {"agree": 1, "disagree": 0, "too_close_to_tell": 1}, "on_each_pair's_order": {"agree": 1, "disagree": 0}}, "all methods": {"on_each_member's_sign": {"agree": 1, "disagree": 0, "too_close_to_tell": 1}, "on_each_pair's_order": {"agree": 1, "disagree": 0}}, "r²SCAN+rVV10 against rev-vdW-DF2": {"on_each_member's_sign": {"agree": 1, "disagree": 0, "too_close_to_tell": 1}, "on_each_pair's_order": {"agree": 1, "disagree": 0}, "mean_difference": 0.0, "mean_absolute_difference_as_percent_of_the_mean_size": 15.8, "mean_absolute_difference_in_changes_between_members_as_percent_of_their_mean_size": 18.8}, "optB88-vdW against rev-vdW-DF2": {"on_each_member's_sign": {"agree": 2, "disagree": 0}, "on_each_pair's_order": {"agree": 1, "disagree": 0}, "mean_difference": 0.005, "mean_absolute_difference_as_percent_of_the_mean_size": 3.0, "mean_absolute_difference_in_changes_between_members_as_percent_of_their_mean_size": 3.5}, "RPBE against rev-vdW-DF2": {"on_each_member's_sign": {"agree": 2, "disagree": 0}, "on_each_pair's_order": {"agree": 1, "disagree": 0}, "mean_difference": 0.075, "mean_absolute_difference_as_percent_of_the_mean_size": 14.9, "mean_absolute_difference_in_changes_between_members_as_percent_of_their_mean_size": 17.6}}}, {"quantity": "the barrier, as the rise from the reactants to the highest of them, the top and the products, in eV", "methods_and_checks": ["Plane-wave PAW DFT. rev-vdW-DF2 made the structures and vibrations, from starts that learned potentials proposed, and r²SCAN+rVV10, optB88-vdW and RPBE are single points on those structures. optB88-vdW is close kin to rev-vdW-DF2, so their agreement shows little, and RPBE has no dispersion, so it binds large fragments too weakly. A star marks what is adsorbed. Each fragment is alone in its cell on a clean face, where a film that grows is crowded and rough. Energies are electronic, with no zero-point energy unless they say so. Against 15 barriers of small molecules on Ru, Rh, Ir and NiAl, derived from measurements (three are those of functionals that match molecular beams, one of them RPBE), the mean absolute error was 0.41 eV (46% of the mean size) in rev-vdW-DF2, 0.50 (55%) in r²SCAN+rVV10, 0.35 (39%) in optB88-vdW and 0.16 (18%) in RPBE. On average rev-vdW-DF2 put the 7 from the gas 0.56 eV (77%) too low, the 5 splittings on the surface 0.29 eV (31%) too low and the 3 recombinations 0.28 eV (22%) too high. In rev-vdW-DF2, 29 differences between them of over 0.2 eV (0.87 on average) were 58% off, and 86% had the right sign. So rev-vdW-DF2 missed our pass mark (0.2 eV and 25%, with differences under 50% off and 85% right in sign). RPBE met it. Trends between faces are barely tested. No measured case had a halogen, a precursor or a large ligand, or was on Mo or a silicide."], "members": [{"member": "IrAl(110)", "rev-vdW-DF2": 2.06, "r²SCAN+rVV10": 2.16, "optB88-vdW": 2.07, "RPBE": 2.2}, {"member": "Mo(321)", "rev-vdW-DF2": 1.0, "r²SCAN+rVV10": 1.02, "optB88-vdW": 1.1, "RPBE": 1.23}], "agreement": {"margin": 0.05, "all methods but RPBE": {"on_each_member's_sign": {"agree": 2, "disagree": 0}, "on_each_pair's_order": {"agree": 1, "disagree": 0}}, "all methods": {"on_each_member's_sign": {"agree": 2, "disagree": 0}, "on_each_pair's_order": {"agree": 1, "disagree": 0}}, "r²SCAN+rVV10 against rev-vdW-DF2": {"on_each_member's_sign": {"agree": 2, "disagree": 0}, "on_each_pair's_order": {"agree": 1, "disagree": 0}, "mean_difference": 0.06, "mean_absolute_difference_as_percent_of_the_mean_size": 3.9, "mean_absolute_difference_in_changes_between_members_as_percent_of_their_mean_size": 7.5}, "optB88-vdW against rev-vdW-DF2": {"on_each_member's_sign": {"agree": 2, "disagree": 0}, "on_each_pair's_order": {"agree": 1, "disagree": 0}, "mean_difference": 0.055, "mean_absolute_difference_as_percent_of_the_mean_size": 3.6, "mean_absolute_difference_in_changes_between_members_as_percent_of_their_mean_size": 8.5}, "RPBE against rev-vdW-DF2": {"on_each_member's_sign": {"agree": 2, "disagree": 0}, "on_each_pair's_order": {"agree": 1, "disagree": 0}, "mean_difference": 0.185, "mean_absolute_difference_as_percent_of_the_mean_size": 12.1, "mean_absolute_difference_in_changes_between_members_as_percent_of_their_mean_size": 8.5}}}]}